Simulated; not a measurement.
{"formula": "Pb3Mn5V2O16", "space_group": "P-3m1", "property": "phonon spectrum", "method": {"name": "harmonic phonons by finite displacements in r²SCAN+U", "program": "Our DFT code for the forces and phonopy 4.13 for the interpolation, with our own scripts for the force constants and sums", "known_error": "In our tests of r²SCAN, 11 of 136 crystals with a measured structure had an imaginary mode, and in 7 crystals whose lowest mode was at 20i to 73i cm⁻¹, VASP's lay within 9 cm⁻¹ of it."}, "notes": ["The force constants are from frozen waves at 4 distinct wavevectors, on a superlattice that is at least 11 Å across.", "The LO–TO splitting is from Born charges and ε∞ found by perturbation theory in our DFT code with PBEsol+U, on the crystal as relaxed in PBEsol+U, with a U of 3.9 eV on Mn and 2.4 eV on V, so the longitudinal modes and the highest frequency are less sure than the rest.", "The optical frequencies at Γ are without the shift of the longitudinal modes.", "The zone's boundary is listed only where a wave doubles the cell.", "The dispersion's lines are in the reciprocal axes of the conventional cell, and run from Γ up to the wave that doubles the primitive cell. A point with * is interpolated, which is least sure for the lowest branches, and can make a real mode imaginary. At ζ = 0 the longitudinal modes have their shift for that direction. A mode with * that lies below the lowest calculated one may be the interpolation's own error.", "A negative frequency is an imaginary one.", "The vibrations are calculated without spin–orbit coupling, which can shift them with such heavy atoms.", "The remaining notes are on the crystal's structure and ground state.", "In our tests on oxides of divalent Mn or Ni, the gap in r²SCAN with a U was mostly too narrow, by up to 1.8 eV.", "r²SCAN+U can choose the wrong magnetic order, or give one to a crystal that really has none."], "caution": "Some of these results are doubtful; see the notes after them.", "structure": {"cell": {"a": 5.732, "c": 11.391}, "sites": [["Pb", "1a", 0, 0, 0], ["Pb", "2d", "1/3", "2/3", 0.2354], ["Mn", "2c", 0, 0, 0.3091], ["Mn", "3f", 0.5, 0, 0.5], ["V", "2d", "1/3", "2/3", 0.8628], ["O", "2d", "1/3", "2/3", 0.0088], ["O", "2d", "1/3", "2/3", 0.5844], ["O", "6i", 0.1664, 0.8336, 0.8168], ["O", "6i", 0.1773, 0.8227, 0.4071]], "relaxed_in": "r²SCAN+U (U = 1.7 eV on Mn and 1 eV on V)", "starting_structure": "a measured one from the Crystallography Open Database"}, "values": {"has_imaginary_modes": true, "most_imaginary_frequency_cm-1": -53, "most_imaginary_at": "M", "highest_frequency_cm-1": 943, "optical_frequencies_at_gamma_cm-1": [-38, -38, 48, 48, 50, 58, 58, 78, 78, 81, 85, 98, 98, 102, 102, 113, 113, 136, 136, 153, 167, 196, 205, 205, 207, 207, 223, 234, 249, 249, 300, 300, 302, 302, 318, 318, 339, 348, 348, 366, 366, 368, 368, 388, 390, 390, 395, 419, 441, 441, 444, 450, 464, 464, 486, 492, 492, 505, 505, 511, 564, 564, 574, 574, 589, 607, 622, 728, 728, 738, 738, 800, 820, 884, 904], "highest_longitudinal_frequency_at_gamma_cm-1": 938, "frequencies_at_zone_boundary_cm-1": {"M": [-53, -21, 33, 42, 48, 66, 68, 70, 77, 81, 92, 96, 103, 110, 113, 127, 134, 136, 143, 165, 169, 177, 177, 182, 189, 198, 206, 211, 220, 234, 236, 271, 273, 277, 286, 289, 301, 310, 322, 328, 339, 340, 346, 352, 362, 366, 377, 378, 397, 416, 426, 452, 458, 461, 465, 468, 471, 475, 488, 491, 525, 544, 546, 546, 570, 573, 586, 586, 598, 624, 726, 734, 771, 786, 804, 816, 884, 891], "L": [-52, -22, 34, 43, 48, 59, 61, 76, 77, 82, 95, 95, 105, 112, 112, 123, 135, 140, 140, 168, 168, 170, 178, 182, 191, 198, 202, 217, 223, 229, 233, 272, 274, 278, 287, 288, 301, 308, 323, 328, 339, 340, 344, 357, 364, 364, 377, 380, 395, 415, 426, 449, 458, 461, 465, 470, 471, 475, 488, 491, 525, 544, 546, 547, 571, 573, 586, 586, 596, 623, 726, 734, 771, 786, 805, 814, 885, 891], "A": [-36, -36, 24, 24, 44, 44, 56, 61, 61, 69, 71, 71, 82, 85, 87, 103, 103, 116, 116, 122, 135, 135, 161, 167, 196, 204, 204, 207, 207, 242, 250, 250, 260, 294, 294, 312, 312, 314, 314, 346, 350, 350, 361, 361, 370, 370, 387, 390, 390, 406, 419, 441, 441, 444, 452, 464, 464, 488, 492, 492, 505, 505, 520, 564, 564, 574, 574, 589, 611, 640, 728, 728, 738, 738, 817, 820, 884, 943]}, "dispersion_cm-1": {"(ζ, 0, 0)": {"ζ = 0": [-38, -37, 0, 0, 0, 48, 48, 50, 58, 74, 78, 81, 85, 85, 98, 98, 102, 102, 113, 130, 136, 136, 153, 167, 196, 205, 205, 207, 218, 223, 234, 249, 249, 300, 300, 302, 303, 318, 318, 339, 348, 349, 366, 368, 368, 381, 388, 390, 391, 395, 419, 441, 444, 450, 464, 464, 486, 492, 492, 500, 505, 511, 516, 564, 564, 574, 574, 589, 607, 622, 728, 738, 738, 785, 800, 820, 884, 904], "ζ = 1/4*": [-32, -29, 24, 35, 37, 48, 61, 67, 68, 82, 87, 88, 101, 102, 113, 123, 125, 127, 129, 131, 140, 148, 174, 178, 188, 201, 202, 214, 223, 229, 231, 239, 242, 293, 301, 302, 312, 316, 320, 338, 345, 348, 351, 364, 364, 368, 377, 381, 394, 402, 429, 444, 454, 455, 463, 466, 481, 485, 485, 493, 512, 515, 552, 558, 569, 577, 584, 588, 598, 619, 728, 735, 751, 793, 802, 814, 884, 896], "ζ = 1/2": [-53, -21, 33, 42, 48, 66, 68, 70, 77, 81, 92, 96, 103, 110, 113, 127, 134, 136, 143, 165, 169, 177, 177, 182, 189, 198, 206, 211, 220, 234, 236, 271, 273, 277, 286, 289, 301, 310, 322, 328, 339, 340, 346, 352, 362, 366, 377, 378, 397, 416, 426, 452, 458, 461, 465, 468, 471, 475, 488, 491, 525, 544, 546, 546, 570, 573, 586, 586, 598, 624, 726, 734, 771, 786, 804, 816, 884, 891]}, "(ζ, ζ, 0)": {"ζ = 0": [-38, -37, 0, 0, 0, 48, 48, 50, 58, 74, 78, 81, 85, 85, 98, 98, 102, 102, 113, 130, 136, 136, 153, 167, 196, 205, 205, 207, 218, 223, 234, 249, 249, 300, 300, 302, 303, 318, 318, 339, 348, 349, 366, 368, 368, 381, 388, 390, 391, 395, 419, 441, 444, 450, 464, 464, 486, 492, 492, 500, 505, 511, 516, 564, 564, 574, 574, 589, 607, 622, 728, 738, 738, 785, 800, 820, 884, 904], "ζ = 1/3*": [-59, 9, 9, 52, 52, 59, 65, 75, 75, 81, 102, 102, 110, 132, 132, 138, 145, 145, 159, 164, 164, 177, 177, 185, 187, 187, 189, 224, 228, 229, 229, 241, 241, 290, 299, 302, 302, 321, 330, 332, 332, 354, 354, 356, 360, 360, 366, 366, 380, 423, 442, 451, 451, 460, 463, 463, 479, 479, 481, 501, 501, 549, 558, 558, 558, 585, 585, 599, 599, 600, 734, 734, 783, 789, 789, 814, 887, 887], "ζ = 1/2": [-53, -21, 33, 42, 48, 66, 68, 70, 77, 81, 92, 96, 103, 110, 113, 127, 134, 136, 143, 165, 169, 177, 177, 182, 189, 198, 206, 211, 220, 234, 236, 271, 273, 277, 286, 289, 301, 310, 322, 328, 339, 340, 346, 352, 362, 366, 377, 378, 397, 416, 426, 452, 458, 461, 465, 468, 471, 475, 488, 491, 525, 544, 546, 546, 570, 573, 586, 586, 598, 624, 726, 734, 771, 786, 804, 816, 884, 891]}, "(0, 0, ζ)": {"ζ = 0": [-38, -38, 0, 0, 0, 48, 48, 58, 58, 59, 78, 78, 81, 85, 98, 102, 102, 113, 113, 136, 136, 138, 153, 182, 196, 205, 205, 207, 207, 223, 249, 249, 265, 300, 300, 302, 302, 318, 318, 343, 348, 348, 366, 366, 368, 368, 388, 390, 390, 408, 419, 441, 441, 444, 450, 464, 464, 486, 492, 492, 505, 505, 520, 564, 564, 574, 574, 589, 611, 637, 728, 728, 738, 738, 817, 820, 884, 938], "ζ = 1/4*": [-37, -37, 16, 16, 39, 47, 47, 60, 60, 60, 75, 75, 81, 85, 95, 102, 102, 115, 115, 130, 135, 135, 155, 175, 196, 204, 204, 207, 207, 232, 249, 249, 263, 296, 296, 308, 308, 317, 317, 344, 349, 349, 363, 363, 370, 370, 387, 390, 390, 407, 419, 441, 441, 444, 452, 464, 464, 487, 492, 492, 505, 505, 520, 564, 564, 574, 574, 589, 611, 638, 728, 728, 738, 738, 817, 820, 884, 940], "ζ = 1/2": [-36, -36, 24, 24, 44, 44, 56, 61, 61, 69, 71, 71, 82, 85, 87, 103, 103, 116, 116, 122, 135, 135, 161, 167, 196, 204, 204, 207, 207, 242, 250, 250, 260, 294, 294, 312, 312, 314, 314, 346, 350, 350, 361, 361, 370, 370, 387, 390, 390, 406, 419, 441, 441, 444, 452, 464, 464, 488, 492, 492, 505, 505, 520, 564, 564, 574, 574, 589, 611, 640, 728, 728, 738, 738, 817, 820, 884, 943]}}, "density_of_states": {"bin_width_cm-1": 50, "percent_of_modes": [4, 9, 10, 8, 8, 4, 9, 9, 4, 10, 4, 8, 2, 0, 3, 3, 2, 2, 0], "percent_imaginary": 2.6}, "mean_frequency_cm-1": null, "zero_point_energy_meV_per_atom": null, "vibrational_entropy_J_per_K_mol_atoms": null, "isochoric_heat_capacity_J_per_K_mol_atoms": null}, "ground_state": {"method": "r²SCAN+U", "program": "our DFT code", "energy_above_hull_meV_per_atom": 0, "magnetic_order": "ferromagnetic", "kind_of_order_is_decided_in_this_method": false}, "notes_on_the_results": {"notes": ["There are imaginary modes at 4 of the 4 wavevectors that were calculated. The lowest calculated mode is 53i cm⁻¹ at M. It has 77% of its kinetic energy on Pb and 22% on O. So the crystal would distort at 0 K, unless zero-point motion prevents it. Heat can make such a structure stable, which harmonic phonons can't show.", "The sums over the modes don't count as values, since they need every mode to be real. With every imaginary mode, which is 2.6% of all, taken as a real one of the same size, the sums over the zone give a mean frequency of 345 cm⁻¹, a zero-point energy of 64.3 meV per atom, and at 298 K an entropy of 23.1 and a heat capacity of 19.2 J/(K·mol of atoms). The lowest gap in the spectrum runs from 640 to 726 cm⁻¹.", "The forces are those of its calculated ferromagnetic order at 0 K.", "The remaining notes are on the crystal's structure and ground state.", "The magnetic order is undecided, since the lowest states are too close to rank with confidence."]}, "run_times": {"this_property": ["Our DFT code, r²SCAN+U single point, 85 runs (spin-polarised): from 35 s (26 atoms, 256 k-points) to 6.3 min (52 atoms, 128 k-points) on 16 vCPUs, summing to 5.4 h.", "Our DFT code, PBEsol+U single point (26 atoms, 36 k-points, spin-polarised): 14 s on 4 vCPUs (AMD EPYC).", "Our DFT code, PBEsol+U single point (26 atoms, 192 k-points, spin-polarised): 15 s on 16 vCPUs (AMD EPYC).", "Our DFT code, PBEsol+U relaxation, 2 runs (26 atoms, spin-polarised): 20 s (196 k-points, 2 steps) and 25 s (75 k-points, 8 steps) on 16 vCPUs (AMD EPYC).", "Our DFT code, PBEsol+U single point with band energies, 3 runs (26 atoms, 196 k-points, spin-polarised): from 20 s (bands at 19 k-points) to 30 s (bands at 70 k-points) on 16 vCPUs (AMD EPYC), summing to 77 s.", "Our DFT code, PBEsol+U DFPT permittivity and Born charges with their ground state (26 atoms, 72 k-points, further k-points of its own for the field's response, spin-polarised): 1.9 min on 16 vCPUs (AMD EPYC).", "phonopy, phonon spectrum and thermal properties from given force constants (26 atoms): 8 s on 4 vCPUs (AMD EPYC).", "phonopy, phonon density of states from given force constants (26 atoms): 4 s on 4 vCPUs (AMD EPYC).", "phonopy, phonon dispersion from given force constants (26 atoms): 2 s on 4 vCPUs (AMD EPYC).", "Together these used 88 vCPU-hours."]}}